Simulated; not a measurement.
{"formula": "Cs3LiPu2Br9", "space_group": "P-3m1", "property": "band gap", "method": {"name": "HSE06, without phonons or spin–orbit coupling", "program": "dft"}, "notes": ["HSE06 exaggerates a metal's splitting of the spins, and can make a half-metal of one that really has no such gap, or no moments.", "The calculation keeps the crystal's symmetry, so it could miss a gap that needs orbitals or charges to order, or atoms to pair.", "The remaining notes are on the crystal's structure and ground state.", "A partly filled 5f shell has several states in r²SCAN, and a calculation can end in one that is up to 0.1 eV per atom above the lowest, with another gap and another ranking of the magnetic orders. In our tests, r²SCAN's volumes for metals with moments on plutonium ran from 6% too small to 10% too large. In our tests, r²SCAN put plutonium's dihalides, Pu₂Cl₅ and Pu₂Br₅ 50 to 150 meV per atom below mixtures of the metal and the trihalide. That is doubtful, since a study of the phase diagram of Pu and PuCl₃ found no lower chloride (Los Alamos report LADC-5728).", "The ground state's moments on plutonium are the spins alone, without the orbital moments that spin–orbit coupling brings. The real moments on plutonium, and their order, may be quite different, and in many such metals they vanish.", "Without a U, r²SCAN+rVV10 can turn an insulating oxide or halide with moments into a metal.", "r²SCAN+rVV10 can give a metal moments that are too large, or that the real one lacks, and can choose the wrong order."], "caution": "Some of these results are doubtful; see the notes after them.", "structure": {"cell": {"a": 7.984, "c": 9.805}, "sites": [["Cs", "1a", 0, 0, 0], ["Cs", "2d", "1/3", "2/3", 0.3421], ["Li", "1b", 0, 0, 0.5], ["Pu", "2d", "1/3", "2/3", 0.8144], ["Br", "3e", 0.5, 0, 0], ["Br", "6i", 0.1587, 0.8413, 0.6601]], "relaxed_in": "r²SCAN+rVV10", "starting_structure": "a calculated one from the Alexandria database"}, "values": {"band_gap_eV": 0.0, "gap_of_one_spin_eV": 5.58}, "ground_state": {"method": "r²SCAN+rVV10", "program": "dft", "energy_above_hull_meV_per_atom": 0, "band_gap_eV": 0.0, "band_gap_with_spin_orbit_eV": 0.0, "magnetic_order": "ferromagnetic", "kind_of_order_is_decided_in_this_method": false}, "notes_on_the_results": {"notes": ["The bands touch, cross or nearly do, so any gap is under 0.05 eV.", "The band edges aren't followed once the gap has closed, so how far the bands overlap or have crossed is unknown.", "It is a half-metal in HSE06: the minority spin has a gap of 5.58 eV, with the Fermi level about 3.9 eV above the gap's lower edge.", "In r²SCAN+rVV10 it is a half-metal too.", "The remaining notes are on the crystal's structure and ground state.", "The magnetic order is undecided, since the lowest states are too close to rank with confidence.", "A distortion to a lower symmetry strains the crystal by up to 0.4% and shifts atoms by up to 0.03 Å, which is averaged out in the structure that is given.", "The ground state's Fermi level lies about 0.2 eV above a gap of about 0.4 eV, with 1 electron between them for every 15 atoms. DFT can miss strong correlation in the 5f bands of plutonium, so the real states at the Fermi level may be quite different.", "Spin–orbit coupling takes the ground state's density of states at the Fermi level from 0.40 to 0.48 per eV per atom."], "on_the_method": {"known_error": "In our tests HSE06 and r²SCAN disagreed on which magnets are half-metals, as on Co₂MnSi and Co₂FeSi, and we have no test of one spin's gap against measurement."}}, "run_times": {"this_property": ["HSE06 single point with band energies, 2 runs (15 atoms, 36 k-points, bands at 6 k-points, spin-polarised): 26 min to 6.1 h each on 32 vCPUs (Intel Xeon).", "PBEsol+U single point, 3 runs (15 atoms, 9 k-points, spin-polarised): 23 to 60 s each on 4 vCPUs (Intel Xeon), summing to 1.9 min.", "PBEsol+U single point (15 atoms, 9 k-points, spin-polarised): 26 s on 16 vCPUs (Intel Xeon).", "PBEsol+U search for the lowest filling of the orbitals (15 atoms, 9 k-points, spin-polarised, light settings): 8.1 min on 4 vCPUs (Intel Xeon).", "Together these used 210 vCPU-hours."]}}